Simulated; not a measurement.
{"material": "amorphous SiO₂/largely crystalline HfO₂ with an oxide layer of 75% Be and 25% Ca", "family": "dipole layers between amorphous silica and largely crystalline hafnia", "design": {"dopant": "Be", "codopant": "Ca", "share": 25}, "added_cations_1e14_per_cm2": {"Be": 5.44, "Ca": 1.81}, "method": "Learned potentials made this structure. NEP89 quenched the two films, and PET-MAD relaxed them, and then, with every mass set to 25 u, melted the middle of the stack at 5000 K, held it at 3200 K for 4.5 ps, cooled it to 1400 K in 9 ps and then to 100 K, and relaxed it. r²SCAN at 500 eV (PAW, Γ point, dipole correction) then relaxed it for up to 12 steps, towards 0.12 eV/Å. Atoms tagged 0 stayed where the potentials put them, and those tagged 2 moved as one body. The undoped stacks' and crystalline oxides' values were calculated beforehand in the DFT code, with the same PAW files. A threshold shift is the vacuum step of a blank, which is the same stack with a layer of HfO₂, less this stack's.", "check_against_measurements": "This method missed its check: for six elements, differences between mean shifts were 0.32 V off, where 0.25 was allowed and predicting no change gives 0.44. That supports a large change's direction, and not its size. The other quantities are unchecked. No measured shift was compared for Be. No measured shift was compared for Ca.", "limits": "There is no silicon channel, gate metal or fixed charge, and the layer was put at the interface by hand. The potentials have no explicit long-range electrostatics. PET-MAD's energies favour large dipoles more than r²SCAN's do, so it probably exaggerates differences between layers. The slab's free faces can set its gap. The melt's height is fixed by an assumed volume for each oxide, which the added thickness mostly repeats.", "note": "This is one small glass. Its step scatters from glass to glass by 0.6 to 1.2 V, depending on the layer, so only the mean of many is a prediction. A state's shares are as the DFT code divides it among the atoms, and another division would give other shares.", "zero_of_the_shifts": "The blank only adds HfO₂ to HfO₂, which should shift nothing, yet its vacuum step lies 0.26 ± 0.05 V from that of the stack with no layer, for an unknown cause. So the zero of these shifts is unsure by about that much, and those from the blank were mostly more negative than the measured ones. This layer's mean shift is negative from the blank and positive from the stack with no layer, so the calculation doesn't show which way it moves a threshold.", "threshold_shift_of_all_cells_V": {"mean": -0.222, "standard_error": 0.069, "cells": 128, "mean_from_the_stack_with_no_layer": 0.042}, "r2SCAN": {"vacuum_step_hafnia_less_silica_eV": -1.407, "slab_gap_eV": 4.349, "highest_filled_state_shares": {"O": 0.94, "Si": 0.02, "Hf": 0.0, "Be": 0.04, "Ca": 0.0}, "lowest_empty_state_shares": {"O": 0.41, "Si": 0.0, "Hf": 0.59, "Be": 0.0, "Ca": 0.0}, "threshold_shift_V": -0.423, "largest_force_left_eV_per_angstrom": 0.111, "dopants": {"Be": {"effective_coordination_number": 2.84, "oxygen_bond_angstrom": 1.55, "share_of_its_oxygens_on_Si": 0.56, "share_of_its_oxygens_on_Hf": 0.56}, "Ca": {"effective_coordination_number": 5.01, "oxygen_bond_angstrom": 2.366, "share_of_its_oxygens_on_Si": 0.55, "share_of_its_oxygens_on_Hf": 0.55}}, "Si_O_Si_bridges": 40, "oxygens_on_one_Si": 16, "O_O_bonds": 0}, "structure_from_the_learned_potentials": {"cell_angstrom": [10.5, 10.5, 28.0], "elements": "O O Si O O Si O O O O Si Si O Si O O Si Si Si O Si O O O Si Si O O O O Si Si O O O O Si O O O O O Si O Si Si O Si O O O O Si O O O O O O O O Si O Si Si Si O O Si O O O O O Hf O O O O O O Hf Hf Hf Hf O Hf Hf O O O O O O O Hf O Hf O O O O O O Hf O Hf Hf O O Hf O Hf O O O O O Hf Hf Hf O O Hf O O O Hf O O O Hf Hf O O Hf O O O O Hf Hf O O Be O O Ca O Be O Be Be O O Ca Be Be O O", "tags": "1001110011011110011100101001010001101000000101000011000101100111111101012112212121111221111122222121122112221122212211111111222211122122121122221111111111111111", "positions_angstrom": [[9.678, 6.382, 12.219], [4.109, 6.675, 7.497], [1.584, 4.051, 8.02], [7.316, 0.875, 11.993], [4.169, 6.441, 12.372], [9.969, 4.977, 12.969], [2.352, 7.379, 5.744], [8.678, 5.124, 7.637], [2.993, 3.275, 11.789], [8.383, 3.825, 9.626], [1.629, 8.667, 6.464], [9.073, 7.312, 11.064], [5.552, 8.855, 15.218], [1.275, 8.416, 9.695], [4.063, 1.321, 13.208], [1.655, 8.47, 8.091], [7.398, 9.168, 8.553], [8.959, 8.473, 15.24], [3.692, 2.949, 13.232], [4.165, 7.61, 17.145], [3.836, 0.393, 6.322], [2.869, 3.189, 7.552], [8.554, 10.037, 15.251], [0.127, 3.354, 7.856], [6.338, 7.465, 15.098], [7.943, 5.652, 6.273], [7.91, 9.407, 5.453], [1.142, 10.021, 10.016], [6.96, 10.434, 7.633], [3.781, 0.485, 10.746], [5.672, 6.67, 7.917], [6.789, 10.482, 6.012], [5.194, 10.15, 5.772], [0.945, 2.055, 10.622], [3.693, 9.094, 12.59], [5.534, 3.272, 6.678], [8.274, 10.199, 11.406], [0.074, 8.82, 5.976], [6.182, 8.06, 8.613], [6.534, 6.389, 6.586], [7.602, 4.289, 5.401], [2.514, 9.981, 6.07], [3.943, 3.288, 6.323], [5.128, 3.771, 13.299], [9.007, 8.393, 6.179], [3.407, 0.144, 12.262], [3.984, 0.674, 7.928], [2.973, 6.073, 6.491], [8.116, 2.613, 7.304], [3.692, 1.853, 5.568], [8.63, 4.039, 13.1], [1.731, 4.301, 9.644], [9.042, 3.619, 8.152], [3.614, 4.779, 5.669], [7.008, 1.477, 5.368], [2.461, 7.786, 10.622], [8.846, 6.849, 5.626], [10.456, 5.582, 14.427], [7.94, 6.415, 10.301], [8.65, 8.45, 7.777], [5.913, 5.393, 8.885], [0.763, 0.56, 11.176], [6.57, 4.202, 11.25], [7.167, 4.977, 9.984], [1.579, 3.502, 11.045], [3.044, 7.585, 12.202], [10.314, 7.76, 10.082], [1.808, 7.284, 13.15], [7.038, 2.917, 6.138], [7.851, 9.941, 9.871], [1.665, 5.462, 7.242], [0.585, 4.19, 12.116], [0.416, 5.939, 22.626], [0.468, 2.359, 15.251], [2.548, 4.145, 18.498], [8.056, 7.68, 20.617], [5.336, 0.685, 20.812], [8.674, 1.464, 16.799], [8.101, 2.428, 22.571], [1.422, 9.315, 18.864], [0.411, 2.439, 22.631], [5.078, 9.545, 17.08], [2.572, 7.637, 18.461], [0.135, 5.978, 17.199], [5.192, 5.808, 17.42], [0.409, 9.442, 22.632], [6.808, 4.179, 22.199], [7.886, 7.62, 18.412], [6.342, 0.764, 16.735], [3.796, 0.713, 16.955], [9.166, 7.697, 16.739], [7.28, 2.202, 14.567], [8.056, 4.177, 20.613], [8.1, 9.425, 22.577], [5.335, 4.184, 20.809], [1.558, 7.69, 22.203], [0.086, 0.687, 20.815], [2.454, 0.588, 18.518], [2.806, 7.696, 20.616], [3.949, 2.399, 18.965], [9.184, 4.269, 16.99], [8.056, 0.676, 20.619], [5.335, 7.688, 20.811], [9.187, 2.452, 19.005], [5.16, 2.416, 17.35], [0.084, 7.689, 20.816], [4.22, 2.435, 21.098], [6.807, 7.68, 22.202], [2.796, 3.394, 14.459], [9.256, 6.046, 18.861], [1.556, 0.689, 22.206], [8.105, 5.924, 22.572], [9.472, 2.434, 21.1], [6.618, 2.379, 18.774], [5.659, 2.433, 22.626], [2.852, 9.441, 22.576], [3.98, 4.14, 17.048], [1.444, 2.428, 18.588], [7.843, 4.128, 18.537], [7.022, 2.756, 12.672], [10.417, 2.457, 17.172], [6.447, 4.103, 16.959], [3.923, 5.87, 18.992], [7.794, 0.711, 18.436], [2.807, 4.188, 20.613], [2.857, 5.94, 22.567], [2.854, 2.443, 22.574], [9.474, 5.934, 21.1], [7.833, 7.563, 14.467], [9.229, 9.537, 18.845], [1.399, 5.828, 18.781], [9.47, 9.436, 21.103], [6.805, 0.68, 22.203], [3.93, 9.486, 18.894], [5.663, 5.933, 22.623], [4.224, 5.936, 21.094], [10.388, 8.385, 14.51], [0.086, 4.184, 20.815], [1.386, 7.436, 16.86], [0.656, 0.42, 17.232], [1.561, 4.187, 22.201], [4.219, 9.437, 21.101], [5.658, 9.433, 22.629], [2.806, 0.694, 20.619], [7.696, 0.988, 15.593], [6.684, 5.906, 18.826], [5.701, 6.059, 14.58], [7.813, 4.461, 15.199], [9.762, 0.328, 11.71], [1.547, 3.469, 15.278], [8.428, 8.618, 11.847], [0.584, 7.1, 13.966], [4.944, 5.511, 13.284], [6.706, 9.33, 18.332], [1.283, 4.249, 16.727], [0.393, 0.177, 14.695], [0.131, 9.769, 18.168], [3.818, 0.556, 9.325], [6.689, 7.071, 16.686], [1.74, 0.349, 12.493]]}, "structure_after_r2SCAN": {"cell_angstrom": [10.5, 10.5, 28.0], "elements": "O O Si O O Si O O O O Si Si O Si O O Si Si Si O Si O O O Si Si O O O O Si Si O O O O Si O O O O O Si O Si Si O Si O O O O Si O O O O O O O O Si O Si Si Si O O Si O O O O O Hf O O O O O O Hf Hf Hf Hf O Hf Hf O O O O O O O Hf O Hf O O O O O O Hf O Hf Hf O O Hf O Hf O O O O O Hf Hf Hf O O Hf O O O Hf O O O Hf Hf O O Hf O O O O Hf Hf O O Be O O Ca O Be O Be Be O O Ca Be Be O O", "tags": "1001110011011110011100101001010001101000000101000011000101100111111101012112212121111221111122222121122112221122212211111111222211122122121122221111111111111111", "positions_angstrom": [[9.65, 6.229, 12.112], [4.109, 6.675, 7.497], [1.584, 4.051, 8.02], [7.253, 0.749, 11.906], [4.071, 6.234, 12.126], [9.934, 4.861, 12.911], [2.352, 7.379, 5.744], [8.678, 5.124, 7.637], [2.968, 3.026, 11.648], [8.351, 3.805, 9.622], [1.629, 8.667, 6.464], [9.061, 7.223, 11.009], [5.417, 8.664, 14.905], [1.205, 8.368, 9.66], [4.057, 1.103, 13.134], [1.655, 8.47, 8.091], [7.398, 9.168, 8.553], [8.774, 8.299, 14.909], [3.645, 2.711, 13.101], [3.993, 7.412, 16.801], [3.836, 0.393, 6.322], [2.869, 3.189, 7.552], [8.301, 9.842, 14.856], [0.127, 3.354, 7.856], [6.176, 7.272, 14.793], [7.943, 5.652, 6.273], [7.91, 9.407, 5.453], [0.982, 9.957, 9.982], [6.96, 10.434, 7.633], [3.787, 0.202, 10.707], [5.672, 6.67, 7.917], [6.789, 10.482, 6.012], [5.194, 10.15, 5.772], [0.803, 1.994, 10.606], [3.621, 8.883, 12.595], [5.534, 3.272, 6.678], [8.272, 10.102, 11.401], [0.074, 8.82, 5.976], [6.182, 8.06, 8.613], [6.534, 6.389, 6.586], [7.602, 4.289, 5.401], [2.514, 9.981, 6.07], [3.943, 3.288, 6.323], [5.049, 3.571, 13.138], [9.007, 8.393, 6.179], [3.376, -0.077, 12.219], [3.984, 0.674, 7.928], [2.973, 6.073, 6.491], [8.116, 2.613, 7.304], [3.692, 1.853, 5.568], [8.626, 3.889, 12.989], [1.699, 4.259, 9.651], [9.042, 3.619, 8.152], [3.614, 4.779, 5.669], [7.008, 1.477, 5.368], [2.367, 7.729, 10.588], [8.846, 6.849, 5.626], [10.337, 5.512, 14.39], [7.902, 6.401, 10.235], [8.65, 8.45, 7.777], [5.913, 5.393, 8.885], [0.697, 0.491, 11.157], [6.524, 4.247, 11.257], [7.14, 4.969, 9.969], [1.537, 3.4, 11.011], [2.969, 7.406, 12.123], [10.274, 7.657, 10.006], [1.784, 7.052, 13.117], [7.038, 2.917, 6.138], [7.946, 9.92, 9.839], [1.665, 5.462, 7.242], [0.644, 4.109, 12.157], [0.201, 5.724, 22.27], [0.286, 2.18, 14.923], [2.346, 3.941, 18.156], [7.841, 7.465, 20.261], [5.12, 0.47, 20.456], [8.515, 1.182, 16.484], [7.885, 2.213, 22.215], [1.216, 9.077, 18.48], [0.195, 2.224, 22.275], [4.88, 9.355, 16.744], [2.363, 7.413, 18.08], [-0.055, 5.754, 16.786], [4.994, 5.607, 17.085], [0.194, 9.226, 22.276], [6.593, 3.964, 21.842], [7.7, 7.405, 18.076], [6.149, 0.562, 16.396], [3.591, 0.508, 16.603], [8.993, 7.544, 16.407], [7.14, 2.095, 14.378], [7.841, 3.962, 20.257], [7.885, 9.21, 22.221], [5.12, 3.97, 20.452], [1.343, 7.475, 21.847], [-0.13, 0.472, 20.459], [2.251, 0.378, 18.162], [2.591, 7.481, 20.26], [3.743, 2.176, 18.611], [8.979, 4.052, 16.639], [7.841, 0.461, 20.263], [5.12, 7.473, 20.454], [8.982, 2.252, 18.655], [4.969, 2.217, 17.007], [-0.132, 7.474, 20.46], [4.005, 2.22, 20.742], [6.591, 7.465, 21.845], [2.712, 3.135, 14.3], [9.043, 5.823, 18.488], [1.341, 0.474, 21.85], [7.89, 5.709, 22.216], [9.256, 2.219, 20.744], [6.414, 2.172, 18.429], [5.444, 2.218, 22.27], [2.636, 9.226, 22.22], [3.791, 3.94, 16.731], [1.242, 2.214, 18.261], [7.64, 3.93, 18.193], [6.988, 2.637, 12.521], [10.215, 2.246, 16.851], [6.248, 3.909, 16.633], [3.706, 5.668, 18.64], [7.583, 0.489, 18.104], [2.592, 3.972, 20.256], [2.642, 5.725, 22.211], [2.639, 2.228, 22.218], [9.258, 5.718, 20.743], [7.676, 7.32, 14.16], [9.037, 9.34, 18.504], [1.187, 5.632, 18.405], [9.254, 9.221, 20.747], [6.59, 0.465, 21.847], [3.727, 9.284, 18.544], [5.448, 5.718, 22.266], [4.008, 5.721, 20.738], [10.227, 8.268, 14.226], [-0.13, 3.969, 20.458], [1.234, 7.183, 16.429], [0.468, 0.216, 16.886], [1.346, 3.972, 21.845], [4.004, 9.222, 20.745], [5.443, 9.218, 22.273], [2.591, 0.479, 20.263], [7.5, 0.785, 15.302], [6.466, 5.699, 18.503], [5.531, 5.858, 14.318], [7.566, 4.474, 14.932], [9.737, 0.244, 11.828], [1.406, 3.223, 15.021], [8.419, 8.522, 11.801], [0.567, 6.996, 13.951], [4.856, 5.278, 12.994], [6.506, 9.117, 17.987], [1.103, 4.011, 16.417], [0.148, 0.04, 14.366], [-0.073, 9.555, 17.804], [3.868, 0.42, 9.306], [6.54, 6.84, 16.363], [1.724, 0.218, 12.413]]}, "run_times": ["melt and quench of 2 cells with the learned potential PET-MAD, 64 runs (160 atoms): 3,147 to 11,234 s each on 4 vCPUs (AMD EPYC, Intel Xeon).", "r²SCAN relaxation, 128 runs (160 atoms): 100 to 1,109 s each on 16 vCPUs (AMD EPYC, Intel Xeon).", "HSE06 single point, 4 runs (160 atoms): 388 to 697 s each on 16 vCPUs (AMD EPYC, Intel Xeon)."]}